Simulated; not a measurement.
{"formula": "CsVBr3", "space_group": "P6_3/mmc", "property": "lattice thermal conductivity", "of": {"temperature_K": 300}, "method": {"name": "the phonons' Boltzmann equation with three-phonon, four-phonon and isotope scattering but none by spins, and wave-like tunnelling between branches, on forces from r²SCAN+U+rVV10", "program": "The DFT code, phono3py 4.13 and FourPhonon 1.3, with our own scripts for the force constants", "known_error": "In our test of r²SCAN near 300 K on 44 crystals that are bonded in three dimensions, it lay typically 13% above single crystals' measured values and 50% above polycrystals', and one in ten was off by a factor of 2. None of those was a metal or a magnet, or held hydrogen."}, "notes": ["The conductivity is a mean over directions, for the perfect lattice as it is at 0 K, whether or not that survives to this temperature.", "The force constants were fitted to the forces in 34 randomly displaced supercells, with Born charges found by perturbation theory with PBEsol+U, on the crystal as relaxed in that, with a U of 2.4 eV on V.", "The strongest bonds set the cubic forces' share, which says little of a loosely held atom.", "The carriers' medians are weighted by the heat that each mode carries, and that of the free path needn't be the product of the other two. These medians follow whichever modes still carry the heat, so more scattering can raise them.", "The carriers' speed along a direction is only its part that way, and the figures that name no direction are of the mean.", "Branches are counted from the lowest at each wavevector.", "The phonons' mesh has 891 wavevectors, and a listed mode's share of the heat is that of all its equivalent wavevectors together. The modes nearest Γ also stand for the longer waves that the mesh misses, so their shares, and those of the lowest frequencies, depend on the mesh. The four-phonon rates are sampled at random, so the lifetime and share of a mode that is scattered mostly that way can be far off.", "Tunnelling between branches is in the conductivity, and is left out of the shares of the heat and of the medians.", "The heat capacity and the diffusivity too are the vibrations' alone.", "Wavevectors q are in the reciprocal axes of the conventional cell.", "The remaining notes are on the crystal's structure and ground state.", "In our tests on five chlorides and bromides, the gap in r²SCAN with a U was up to 1.5 eV too narrow.", "r²SCAN+U+rVV10 can choose the wrong magnetic order, or give one to a crystal that really has none."], "values": {"conductivity_W_per_m_K": 1.0, "conductivity_by_axis_W_per_m_K": {"a": 0.56, "b": 0.56, "c": 2.0}, "isotopically_pure_conductivity_W_per_m_K": 1.0, "conductivity_in_100_nm_grains_W_per_m_K": 0.94, "conductivity_by_axis_within_one_100_nm_grain_W_per_m_K": {"a": 0.48, "b": 0.48, "c": 1.9}, "frequency_below_which_heat_is_carried_in_100_nm_grains_cm-1": {"50%": 53, "90%": 213}, "percent_of_heat_by_the_lowest_three_branches_in_100_nm_grains": 43, "lattice_thermal_diffusivity_mm2_per_s": 0.81, "isochoric_heat_capacity_MJ_per_m3_K": 1.29, "heat_carriers": {"median_free_path_nm": 6.0, "median_speed_km_per_s": 1.5, "median_lifetime_ps": 3.5, "percent_of_heat_capacity_that_carries_half_the_heat": 5.1}, "heat_carriers_along_the_best_direction": {"median_speed_km_per_s": 1.3, "median_lifetime_ps": 2.5, "percent_of_heat_capacity_that_carries_half_the_heat": 5.5}, "heat_carriers_along_the_worst_direction": {"median_speed_km_per_s": 1.1, "median_lifetime_ps": 6.7, "percent_of_heat_capacity_that_carries_half_the_heat": 0.65}, "frequency_below_which_heat_is_carried_cm-1": {"50%": 49, "90%": 212}, "percent_of_heat_by_frequency_cm-1": {"0 to 25": 24, "25 to 50": 27, "50 to 75": 17, "75 to 100": 11, "100 to 125": 6, "125 to 150": 3, "150 to 175": 1, "175 to 200": 0, "200 to 225": 6, "over 225": 5}, "percent_of_heat_by_branch": {"1": 15, "2": 17, "3": 15, "4": 1, "5": 2, "6": 4, "7 to 30": 45}, "modes_that_carry_the_most_heat": [{"branch": 3, "at": "q = (1/9, 0, 0)", "equivalent_wavevectors": 6, "frequency_cm-1": 16, "speed_km_per_s": 2.7, "lifetime_ps": 25, "percent_of_heat": 3.4}, {"branch": 2, "at": "q = (1/9, 0, 1/11)", "equivalent_wavevectors": 12, "frequency_cm-1": 14, "speed_km_per_s": 1.8, "lifetime_ps": 25, "percent_of_heat": 2.5}, {"branch": 3, "at": "q = (1/9, 0, 1/11)", "equivalent_wavevectors": 12, "frequency_cm-1": 19, "speed_km_per_s": 2.5, "lifetime_ps": 11, "percent_of_heat": 2.0}, {"branch": 2, "at": "q = (1/9, 0, 0)", "equivalent_wavevectors": 6, "frequency_cm-1": 9, "speed_km_per_s": 1.6, "lifetime_ps": 38, "percent_of_heat": 1.6}, {"branch": 3, "at": "q = (0, 0, 1/11)", "equivalent_wavevectors": 2, "frequency_cm-1": 15, "speed_km_per_s": 3.1, "lifetime_ps": 25, "percent_of_heat": 1.2}, {"branch": 2, "at": "q = (1/9, 1/9, 1/11)", "equivalent_wavevectors": 12, "frequency_cm-1": 17, "speed_km_per_s": 2.2, "lifetime_ps": 11, "percent_of_heat": 1.2}, {"branch": 1, "at": "q = (1/9, 0, 1/11)", "equivalent_wavevectors": 12, "frequency_cm-1": 11, "speed_km_per_s": 1.5, "lifetime_ps": 18, "percent_of_heat": 1.1}, {"branch": 3, "at": "q = (1/9, 1/9, 1/11)", "equivalent_wavevectors": 12, "frequency_cm-1": 28, "speed_km_per_s": 2.4, "lifetime_ps": 8.0, "percent_of_heat": 1.1}], "heat_capacity_weighted_anharmonic_linewidth_percent_of_frequency": 3.2, "cubic_forces_at_classical_thermal_displacements_percent_of_harmonic": 24, "four_phonon_percent_of_heat_carrying_phonons_scattering": 22, "tunnelling_percent_of_conductivity": 8}, "structure": {"cell": {"a": 7.534, "c": 6.305}, "sites": [["Cs", "2c", "1/3", "2/3", 0.25], ["V", "2a", 0, 0, 0], ["Br", "6h", 0.8374, 0.6748, 0.25]], "relaxed_in": "r²SCAN+U+rVV10 (U = 1 eV on V)", "starting_structure": "a measured one from the Crystallography Open Database"}, "ground_state": {"method": "r²SCAN+U+rVV10", "program": "dft", "energy_above_hull_meV_per_atom": 0, "magnetic_order": "antiferromagnetic"}, "notes_on_the_results": {"notes": ["The forces are those of the antiferromagnetic state that was calculated, at 0 K. Its spins then have less symmetry than the crystal, so the fit averages the force constants over their domains, and misses the harmonic forces by 0.6%. Heat that the spins carry is left out, and so is their scattering of phonons. That scattering would lower the lattice's part, above all where the spins are disordered. In our test at 300 K, MnF₂, MnO and MnTe, and NiO and Fe₂O₃ with a U, came out at 0.7 to 1.4 times their measured conductivities, but Cr₂O₃ at 3.4 times.", "The conductivity would be 37% higher without four-phonon scattering, and 3% lower in the relaxation-time approximation.", "Our own correction for the longest sound waves, which phono3py's mesh samples poorly, gives 5% of the conductivity.", "The grains' walls are taken to scatter every phonon. The conductivity in grains includes 0.09 W/(m K) of tunnelling, which was calculated again with the walls' scattering added to the modes' widths. The values by axis within one grain include tunnelling.", "Tunnelling isn't calculated again for the mean values without four-phonon scattering and with one isotope of each element, but is held at 0.09 W/(m K).", "By the fitted force constants, the lowest optical mode at Γ is 43 cm⁻¹, moving the atoms mostly along c, with 100% of its kinetic energy on Cs; and the lowest mode of the waves that double the cell, at M, is 21 cm⁻¹, moving the atoms mostly along c, with 77% of its kinetic energy on Br and 16% on V. Under 40 cm⁻¹ the fit can be off by tens of cm⁻¹, and can hide a weak instability. A mode can be low because its atoms are heavy, so these shares needn't show which atom is held most loosely.", "A separate calculation of its harmonic spectrum, by frozen waves, found no imaginary mode at its own wavevectors."]}, "run_times": {"this_property": ["Drawing of randomly displaced supercells: 1 s on 4 vCPUs (AMD EPYC).", "r²SCAN+U+rVV10 single point, 38 runs (spin-polarised): from 14 s (60 atoms, 2 k-points) to 87 s (100 atoms, 6 k-points) on 16 vCPUs (AMD EPYC), summing to 20 min.", "PBEsol+U single point (20 atoms, 18 k-points, spin-polarised): 16 s on 4 vCPUs (AMD EPYC).", "PBEsol+U single point (20 atoms, 64 k-points, spin-polarised): 15 s on 16 vCPUs (AMD EPYC).", "PBEsol+U relaxation (20 atoms, 18 k-points, spin-polarised, 4 steps): 11 s on 16 vCPUs (AMD EPYC).", "PBEsol+U single point with band energies, 2 runs (20 atoms, 64 k-points, spin-polarised): 27 s (bands at 34 k-points) and 29 s (bands at 48 k-points) on 16 vCPUs (AMD EPYC).", "PBEsol+U DFPT permittivity and Born charges with their ground state (20 atoms, 24 k-points, further k-points of its own for the field's response, spin-polarised): 51 s on 16 vCPUs (AMD EPYC).", "phono3py and FourPhonon, phonon Boltzmann transport with three-phonon scattering and randomly sampled four-phonon processes, after a fit of force constants to given forces (10 atoms, 891 three-phonon q-points): 2.4 min on 16 vCPUs (AMD EPYC).", "Together these used 6.6 vCPU-hours."]}}